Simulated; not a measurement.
{"formula": "TeSe2", "space_group": "R-3m", "property": "refractive index and optical absorption", "method": {"name": "r²SCAN+rVV10 by independent particles, moved to HSE06's gap, without excitons, local fields, phonons or spin–orbit coupling", "program": "dft", "known_error": "In our test on PbTe, whose gap spin–orbit coupling nearly closes, this method falsely made it a solar cell of 28% efficiency."}, "notes": ["Local fields would lower the index and the absorption most for light polarised perpendicular to its layers. In our tests on four layered semiconductors, that index less the one within the layers was 0.2 to 0.6 too high, so a large birefringence may be half the real one, and a small one many times too small or of the wrong sign. If p, d or f levels of Te form a band edge, spin–orbit coupling mixes them, which can brighten a weak or forbidden transition, though not one that parity forbids, and can shrink the spread between polarisations.", "The remaining notes are on the crystal's structure and ground state.", "The ground state's two gaps alone don't show whether spin–orbit coupling has inverted the bands.", "With spin–orbit coupling a gap in r²SCAN+rVV10 is usually too narrow, unless the bands are inverted, so it needn't be nearer the real one than the gap without."], "caution": "Some of these results are doubtful; see the notes after them.", "values": {"refractive_index_at_long_wavelengths": 4.88, "electronic_permittivity": 23.9, "refractive_index_at_589_nm": 5.37, "refractive_index_at_589_nm_by_polarisation": {"across c": 5.32, "along c": 5.73}, "birefringence_at_long_wavelengths": 0.459, "birefringence_at_589_nm": 0.402, "abbe_number": null, "onset_of_direct_absorption_at_1_per_μm_eV": 0.83, "onset_above_band_gap_eV": 0.45, "onset_of_direct_absorption_at_10_per_μm_eV": 1.24, "direct_absorption_at_589_nm_per_μm": 52, "efficiency_of_an_ideal_solar_cell_0.5_μm_thick_by_direct_absorption_percent": 7.2}, "structure": {"cell": {"a": 3.937, "c": 37.108}, "sites": [["Te", "3a", 0, 0, 0], ["Te", "3b", 0, 0, 0.5], ["Se", "6c", 0, 0, 0.1217], ["Se", "6c", 0, 0, 0.2884]], "relaxed_in": "r²SCAN+rVV10", "starting_structure": "a calculated one from the Alexandria database"}, "ground_state": {"method": "r²SCAN+rVV10", "program": "dft", "energy_above_hull_meV_per_atom": 14, "magnetic_order": "none"}, "notes_on_the_results": {"notes": ["Spin–orbit coupling takes much of HSE06's gap, so this spectrum, which lacks it, may be far from the real one.", "Every transition is moved up by 0.19 eV, which makes the least direct gap 0.38 eV, as in HSE06. That is also its band gap.", "The transition across r²SCAN+rVV10's least direct gap, at Γ, is weak: its Kane energy 2|p|²/m is 0.91 eV, as a mean over polarisations (0.00 across c and 2.7 along c). The first transition at that point whose mean Kane energy is 1 eV or more lies 0.93 eV higher.", "Direct absorption that is under 1 per μm, but can still matter in a thick piece, begins at the least direct gap of 0.38 eV.", "Some polarisation reaches 1 per μm at 0.42 eV, and at 0.91 eV all of them do, a spread of 0.49 eV. By axis, it is first reached at 0.91 eV across c and 0.42 eV along c.", "Up to 7 eV, the mean ε₂, smoothed, has a peak of 41 at 2.8 eV.", "Light of 589 nm lies above the direct gap, so the index there is the real part of a complex one, which we haven't tested and which can change fast with the wavelength. The mean index doesn't rise from 656 nm to 486, where it is 5.79 and 5.36, so it has no Abbe number.", "Sunlight (AM1.5G) offers 67.2 mA/cm² above the band gap of 0.38 eV, of which a film 500 nm thick on a mirror, with no reflection at its front, absorbs 58.6. With only the radiative loss of a perfect absorber with that gap, a film's efficiency would be 7.2%.", "Spin–orbit coupling, which is left out, narrows the least direct gap by 0.18 eV, and may move the onsets by as much. A solar cell's efficiency could be far from this one.", "Spin–orbit coupling may invert these bands, which would make this spectrum's edge false.", "The onsets share the error of HSE06's gap. In our tests on 27 semiconductors to which it gave under 1 eV, HSE06 missed the measured gap by 0.2 eV on average.", "The remaining notes are on the crystal's structure and ground state.", "The crystal's relaxation began in space group C2/m with 6 atoms in the primitive cell, and ended within 0.03 Å of the higher symmetry of space group R-3m.", "The crystal lies 14 meV per atom above another structure of this formula, one from the Materials Project in space group C2, whose strongest bonds, judged by their lengths, form chains.", "In r²SCAN+rVV10, a gap as narrow as this crystal's is often half the real one, or less."]}, "run_times": {"this_property": ["HSE06 single point with band energies, 3 runs (6 atoms, 98 k-points): from 15 s (bands at 3 k-points) to 26 s (bands at 5 k-points) on 16 vCPUs (AMD EPYC), summing to 64 s.", "r²SCAN+rVV10 single point with independent-particle optics, 2 runs (6 atoms, 200 k-points): 21 s (1 k-point for the optics, 9 empty bands) and 20 min (31 empty bands) on 4 vCPUs (AMD EPYC).", "Together these used 97 vCPU-minutes."]}}